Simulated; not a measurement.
{"formula": "HfTi2Nb3", "space_group": "P-1", "property": "electric field gradients and quadrupole couplings", "method": {"name": "r²SCAN", "program": "dft", "known_error": "In our tests on 74 crystals, 83 quadrupole couplings of various elements lay typically 10% from the measured ones, and within 25% four times in five, though small ones can be far off."}, "notes": ["The gradients are for atoms at rest. Vzz is the tensor's principal value of largest size. A coupling is the size of eQVzz/h, for the isotope's tabulated quadrupole moment Q (Stone, IAEA, INDC(NDS)-0833, 2021). A site's number counts its element's sites in the structure's order.", "Spin–orbit coupling is left out, which can move the gradients at and beside Hf. In our tests it moved some heavy elements' by next to nothing, and Bi's in Bi₂Se₃ by over half."], "caution": "Some of these results are doubtful; see the notes after them.", "structure": {"cell": {"a": 5.448, "b": 5.84, "c": 7.386, "alpha": 104.8, "beta": 95.7, "gamma": 100.18}, "sites": [["Hf", "2i", 0.0907, 0.1177, 0.336], ["Ti", "2i", 0.2551, 0.8527, 0.9793], ["Ti", "2i", 0.443, 0.1309, 0.6801], ["Nb", "2i", 0.0682, 0.6104, 0.3102], ["Nb", "2i", 0.261, 0.3692, 0.0057], ["Nb", "2i", 0.4009, 0.6132, 0.6493]], "relaxed_in": "r²SCAN", "starting_structure": "a calculated one from the Alexandria database"}, "values": {"sites": {"Hf": {"Vzz_1e21_V_per_m2": -5.09, "asymmetry": 0.73, "isotope": "177Hf", "quadrupole_coupling_size_MHz": 414, "highest_NQR_line_MHz": 83.8}, "Ti1": {"Vzz_1e21_V_per_m2": -1.42, "asymmetry": 0.64, "isotope": "49Ti", "quadrupole_coupling_size_MHz": 8.45, "highest_NQR_line_MHz": 1.73}, "Ti2": {"Vzz_1e21_V_per_m2": -0.9, "asymmetry": 0.55, "isotope": "49Ti", "quadrupole_coupling_size_MHz": 5.37, "highest_NQR_line_MHz": 1.11}, "Nb1": {"Vzz_1e21_V_per_m2": -3.48, "asymmetry": 0.42, "Vzz_axis": "at 82° to its shortest bond (to Nb)", "isotope": "93Nb", "quadrupole_coupling_size_MHz": 26.9, "highest_NQR_line_MHz": 4.42}, "Nb2": {"Vzz_1e21_V_per_m2": 2.54, "asymmetry": 0.8, "Vzz_axis": "along its bonds to Nb and Ti", "isotope": "93Nb", "quadrupole_coupling_size_MHz": 19.6, "highest_NQR_line_MHz": 3.09}, "Nb3": {"Vzz_1e21_V_per_m2": -5.16, "asymmetry": 0.46, "Vzz_axis": "at 87° to its shortest bond (to Nb)", "isotope": "93Nb", "quadrupole_coupling_size_MHz": 40.0, "highest_NQR_line_MHz": 6.54}}}, "ground_state": {"method": "r²SCAN", "program": "dft", "energy_above_hull_meV_per_atom": 64, "magnetic_order": "none"}, "notes_on_the_results": {"notes": ["By Löwdin's projections, Nb1's d orbitals hold 4.53 electrons, and dxy + dx²−y² − (dxz + dyz)/2 − dz² is +0.04, with z along the axis of Vzz; Nb2's d orbitals hold 4.48 electrons, and dxy + dx²−y² − (dxz + dyz)/2 − dz² is −0.08, with z along the axis of Vzz; Nb3's d orbitals hold 4.52 electrons, and dxy + dx²−y² − (dxz + dyz)/2 − dz² is +0.10, with z along the axis of Vzz. These counts move charge from anions to cations, so they compare only between sites with like neighbours, and to about 0.03 electron. A positive imbalance makes Vzz more positive, but uneven p orbitals, which aren't counted, often outweigh it.", "At Hf, Ti1 and Ti2, a coarser mesh of k-points may change the gradient by up to a quarter, or by 0.04 × 10²¹ V/m² where it is small.", "Where the asymmetry is near 1, Vzz's sign and axis say little."]}, "run_times": {"this_property": ["r²SCAN single point with electric field gradients, 2 runs (12 atoms): 24 s (448 k-points) and 49 s (936 k-points) on 16 vCPUs (AMD EPYC).", "r²SCAN single point (12 atoms, 448 k-points): 68 s on 16 vCPUs (Intel Xeon).", "Together these used 38 vCPU-minutes."]}}